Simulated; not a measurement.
{"formula": "K2FeS2F", "space_group": "P-3m1", "property": "refractive index and optical absorption", "method": {"name": "r²SCAN by independent particles, moved to HSE06's gap, without excitons, local fields, phonons or spin–orbit coupling", "program": "dft", "known_error": "We have no test on magnets, and in our tests on 54 other crystals with direct gaps over 1.2 eV, it missed the refractive index measured below the gap by 3% on average."}, "notes": ["The onsets share the error of HSE06's gap. In our tests on 44 magnetic insulators of 3d metals, HSE06 missed the measured gap, mostly an edge of absorption, by 0.7 eV on average, and was usually too wide.", "The remaining notes are on the crystal's structure and ground state.", "r²SCAN can choose the wrong magnetic order, or give one to a crystal that really has none."], "caution": "Some of these results are doubtful; see the notes after them.", "structure": {"cell": {"a": 3.699, "c": 20.514}, "sites": [["K", "1a", 0, 0, 0], ["K", "1b", 0, 0, 0.5], ["K", "2d", "1/3", "2/3", 0.1525], ["Fe", "2d", "1/3", "2/3", 0.6737], ["S", "2c", 0, 0, 0.2633], ["S", "2d", "1/3", "2/3", 0.3893], ["F", "2d", "1/3", "2/3", 0.9238]], "relaxed_in": "r²SCAN", "starting_structure": "a calculated one, made by putting other elements into a structure from the Materials Project or the Crystallography Open Database and relaxing it with the learned potential PET-OMat"}, "values": {"refractive_index_at_long_wavelengths": 2.41, "electronic_permittivity": 5.87, "refractive_index_at_589_nm": 3.78, "refractive_index_at_589_nm_by_polarisation": {"across c": 4.52, "along c": 2.29}, "birefringence_at_long_wavelengths": 0.522, "birefringence_at_589_nm": 2.269, "abbe_number": null, "onset_of_direct_absorption_at_1_per_μm_eV": 2.02, "onset_above_band_gap_eV": 0.05, "onset_of_direct_absorption_at_10_per_μm_eV": 2.07, "direct_absorption_at_589_nm_per_μm": 17, "efficiency_of_an_ideal_solar_cell_0.5_μm_thick_by_direct_absorption_percent": 21.6}, "ground_state": {"method": "r²SCAN", "program": "dft", "energy_above_hull_meV_per_atom": 147, "magnetic_order": "antiferromagnetic"}, "notes_on_the_results": {"notes": ["Every transition is moved up by 1.24 eV, which makes the least direct gap 2.02 eV, as in HSE06. The band gap in HSE06 is 1.97 eV, and without phonons nothing is absorbed between the two.", "The transition across r²SCAN's least direct gap is weak: its Kane energy 2|p|²/m is 0.07 eV, as a mean over polarisations (0.10 across c and 0.00 along c). Several states lie at each end, and the Kane energy is summed over those at one end. The first transition at that point whose mean Kane energy is 1 eV or more lies 1.73 eV higher. But absorption is strong just above that gap, so the transition across the least direct gap doesn't describe the edge.", "Some polarisation reaches 1 per μm at 2.02 eV, and at 2.18 eV all of them do, a spread of 0.15 eV. By axis, it is first reached at 2.02 eV across c and 2.14 eV along c.", "Up to 9 eV, the mean ε₂, smoothed by 0.1 eV, has peaks of 8.2 at 2.2 eV and 5.2 at 4.0 eV.", "Light of 589 nm lies above the direct gap, so the index there is the real part of a complex one, which we haven't tested and which can change fast with the wavelength. The mean index doesn't rise from 656 nm to 486, where it is 3.03 and 1.92, so it has no Abbe number.", "The mean indices, the absorption, its onsets and the efficiency are from n and k averaged over the three principal polarisations, whose permittivities are the eigenvalues of the complex tensor. The electronic permittivity is the mean of those eigenvalues in the static limit, and so needn't be the mean index squared. At 589 nm the three polarisations have indices of 2.29, 4.49 and 4.56, and coefficients 4πk/λ of 0.58, 25 and 27 per μm. The calculated state has less symmetry than the space group, so the principal polarisations aren't those that the space group singles out, and this spectrum is that of one domain. A figure across c is from ε averaged over that plane. The onsets that are given for single polarisations are for linear ones, which needn't be these. Where the polarisations differ much, a real film or powder can be far from their mean, depending on its grains' size and orientation.", "Sunlight (AM1.5G) offers 15.2 mA/cm² above the band gap of 1.97 eV, of which a film 500 nm thick on a mirror, with no reflection at its front, absorbs 14.1 by direct transitions. With only the radiative loss of a perfect absorber with that gap, a film's efficiency would be 21.6%. That is as uncertain as the absorption near the edge.", "The shift exceeds the gap that it corrects, so the strength of the absorption near the edge is uncertain. Where that absorption is strong, the index is uncertain too, even at long wavelengths. In a magnet one shift for all transitions is crude, and those within an ion's own shell, which colour many such crystals, are missing. Its magnetic order, with its orbitals, has less symmetry than the given structure, and so adds to any difference between polarisations. Domains, or warmth, would average that part out.", "The order of its spins splits polarisations that the given structure makes alike, so the spread of the onsets is unsure, and the birefringence may owe something to that order.", "The remaining notes are on the crystal's structure and ground state.", "In its magnetic order, a distortion strains the crystal by up to 0.6% and shifts atoms by up to 0.03 Å, which is averaged out in the structure that is given.", "Without a U, the gap in r²SCAN of a compound with moments on an open d shell can be several times too narrow."]}, "run_times": {"this_property": ["HSE06 single point with band energies (48 atoms, 9 k-points, bands at 11 k-points, spin-polarised): 3.3 min on 32 vCPUs (Intel Xeon).", "r²SCAN single point with independent-particle optics (48 atoms, 40 k-points, 20-point k-mesh for the optics, 437 bands, k·p interpolation between the k-points, spin-polarised): 3.5 min on 16 vCPUs (AMD EPYC).", "r²SCAN single point with independent-particle optics (48 atoms, 40 k-points, 1 k-point for the optics, 107 empty bands, spin-polarised): 91 s on 16 vCPUs (AMD EPYC).", "Together these used 3.1 vCPU-hours."]}}